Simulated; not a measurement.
{"material": "amorphous SiO₂/largely crystalline HfO₂ with an oxide layer of 75% Sc and 25% Nb", "family": "dipole layers between amorphous silica and largely crystalline hafnia", "design": {"dopant": "Sc", "codopant": "Nb", "share": 25}, "added_cations_1e14_per_cm2": {"Nb": 1.81, "Sc": 5.44}, "method": "Learned potentials made this structure. NEP89 quenched the two films, and PET-MAD relaxed them, and then, with every mass set to 25 u, melted the middle of the stack at 5000 K, held it at 3200 K for 4.5 ps, cooled it to 1400 K in 9 ps and then to 100 K, and relaxed it. r²SCAN at 500 eV (PAW, Γ point, dipole correction) then relaxed it for up to 12 steps, towards 0.12 eV/Å. Atoms tagged 0 stayed where the potentials put them, and those tagged 2 moved as one body. The undoped stacks' and crystalline oxides' values were calculated beforehand in the DFT code, with the same PAW files. A threshold shift is the vacuum step of a blank, which is the same stack with a layer of HfO₂, less this stack's.", "check_against_measurements": "This method missed its check: for six elements, differences between mean shifts were 0.32 V off, where 0.25 was allowed and predicting no change gives 0.44. That supports a large change's direction, and not its size. The other quantities are unchecked. No measured shift was compared for Nb. Measured with Sc alone, in other stacks: −0.05 V for a whole film of its oxide, with fixed charge taken out (Adachi et al., ECS Transactions 11(4), 157, 2007).", "limits": "There is no silicon channel, gate metal or fixed charge, and the layer was put at the interface by hand. The potentials have no explicit long-range electrostatics. PET-MAD's energies favour large dipoles more than r²SCAN's do, so it probably exaggerates differences between layers. The slab's free faces can set its gap. The melt's height is fixed by an assumed volume for each oxide, which the added thickness mostly repeats.", "note": "This is one small glass. Its step scatters from glass to glass by 0.6 to 1.2 V, depending on the layer, so only the mean of many is a prediction. A state's shares are as the DFT code divides it among the atoms, and another division would give other shares.", "zero_of_the_shifts": "The blank only adds HfO₂ to HfO₂, which should shift nothing, yet its vacuum step lies 0.26 ± 0.05 V from that of the stack with no layer, for an unknown cause. So the zero of these shifts is unsure by about that much, and those from the blank were mostly more negative than the measured ones. This layer's mean shift is negative from the blank and positive from the stack with no layer, so the calculation doesn't show which way it moves a threshold.", "threshold_shift_of_all_cells_V": {"mean": -0.209, "standard_error": 0.058, "cells": 128, "mean_from_the_stack_with_no_layer": 0.055}, "r2SCAN": {"vacuum_step_hafnia_less_silica_eV": -0.3, "slab_gap_eV": 3.184, "highest_filled_state_shares": {"Si": 0.0, "O": 0.96, "Hf": 0.04, "Nb": 0.0, "Sc": 0.0}, "lowest_empty_state_shares": {"Si": 0.02, "O": 0.32, "Hf": 0.02, "Nb": 0.62, "Sc": 0.01}, "threshold_shift_V": -1.479, "largest_force_left_eV_per_angstrom": 0.094, "dopants": {"Nb": {"effective_coordination_number": 4.57, "oxygen_bond_angstrom": 1.908, "share_of_its_oxygens_on_Si": 0.5, "share_of_its_oxygens_on_Hf": 0.6}, "Sc": {"effective_coordination_number": 4.52, "oxygen_bond_angstrom": 2.044, "share_of_its_oxygens_on_Si": 0.39, "share_of_its_oxygens_on_Hf": 0.65}}, "Si_O_Si_bridges": 41, "oxygens_on_one_Si": 15, "O_O_bonds": 0}, "structure_from_the_learned_potentials": {"cell_angstrom": [10.5, 10.5, 29.0], "elements": "Si O O Si O O O O O O O O O O Si O O O O Si O Si O Si O O O Si O O Si O Si Si O O O O O Si O O Si Si Si Si Si O O O O O O Si Si O O O Si Si Si Si O O O O O O Si Si O O O O O Hf O O Hf Hf O O O Hf Hf O Hf O Hf O O Hf O O O O O O O O O O Hf Hf O Hf O Hf Hf Hf O O Hf O O O O O O O O Hf O O O O O O Hf O O Hf O Hf Hf O Hf O Hf Hf Hf O O O Nb O O O Sc Sc Nb O O O O O O Sc Sc O O Sc Sc O O O", "tags": "0110000011001011011111110101001001100110111010111110011011000011000001101222211212122212221112222212212111211111211122111211212112221111222121221111111111111111111111", "positions_angstrom": [[5.218, 5.362, 8.033], [2.297, 6.35, 9.975], [8.36, 3.85, 9.407], [4.324, 3.213, 6.144], [1.137, 1.319, 5.96], [6.629, 0.207, 6.162], [0.399, 10.289, 8.114], [4.559, 6.758, 7.474], [2.934, 3.92, 10.258], [2.906, 10.41, 12.994], [2.836, 3.386, 5.502], [2.194, 7.564, 6.69], [0.796, 8.381, 10.139], [7.838, 1.337, 8.28], [1.742, 3.163, 9.397], [9.886, 6.223, 9.976], [4.456, 1.588, 6.273], [8.86, 9.079, 9.632], [7.842, 8.121, 12.032], [5.238, 5.371, 16.67], [4.971, 5.516, 9.642], [4.719, 9.588, 9.41], [4.031, 10.365, 10.621], [6.824, 1.312, 11.991], [0.028, 6.51, 5.542], [7.656, 2.147, 13.051], [10.154, 7.907, 7.695], [0.812, 6.808, 10.587], [5.563, 3.87, 5.268], [4.366, 4.037, 7.567], [1.997, 1.186, 13.31], [4.326, 9.26, 6.322], [7.028, 4.199, 5.97], [9.607, 4.858, 9.138], [3.286, 9.579, 16.401], [3.38, 8.829, 8.686], [7.637, 2.713, 6.178], [6.124, 8.834, 9.934], [5.413, 0.763, 12.613], [1.472, 2.885, 6.239], [3.79, 5.657, 12.067], [7.579, 0.001, 11.432], [7.615, 9.08, 10.704], [0.607, 7.782, 6.372], [3.561, 5.436, 10.44], [0.201, 0.11, 6.493], [0.179, 1.936, 11.318], [8.715, 7.14, 14.378], [0.064, 3.346, 12.172], [9.071, 1.787, 17.918], [4.509, 8.602, 12.445], [1.792, 2.91, 7.83], [9.182, 0.542, 6.181], [7.64, 8.167, 13.703], [8.047, 2.249, 9.639], [9.522, 5.233, 7.591], [6.724, 2.187, 10.58], [1.437, 1.852, 10.276], [10.381, 8.952, 8.927], [7.81, 1.194, 6.678], [5.103, 0.162, 6.714], [3.623, 8.076, 7.261], [0.452, 4.086, 9.546], [9.359, 1.673, 10.436], [5.194, 0.178, 8.322], [0.514, 9.245, 5.658], [6.644, 5.122, 7.265], [0.252, 3.848, 5.766], [9.777, 5.136, 6.004], [4.265, 10.202, 12.201], [2.667, 2.559, 12.85], [8.309, 4.967, 5.282], [0.222, 9.532, 16.122], [5.353, 8.367, 21.907], [5.354, 5.648, 21.723], [1.856, 6.902, 23.304], [1.855, 5.649, 21.723], [3.436, 1.657, 19.74], [8.776, 5.756, 19.544], [5.351, 1.647, 23.296], [7.181, 4.51, 20.108], [3.601, 0.354, 23.661], [9.77, 1.554, 15.183], [7.102, 9.485, 22.193], [0.103, 4.24, 22.21], [1.85, 3.122, 21.914], [3.627, 8.464, 18.291], [7.1, 2.794, 23.73], [8.85, 1.647, 23.299], [8.853, 3.125, 21.918], [5.203, 6.787, 17.636], [0.053, 3.12, 18.463], [0.538, 0.918, 12.546], [7.102, 8.049, 23.726], [1.846, 0.398, 21.709], [8.857, 5.653, 21.729], [8.85, 0.4, 21.71], [1.855, 8.369, 21.906], [0.008, 4.465, 20.054], [0.1, 2.794, 23.732], [5.351, 0.396, 21.709], [0.153, 1.782, 19.912], [3.603, 4.237, 22.203], [8.547, 0.313, 15.981], [10.497, 9.766, 20.111], [5.425, 5.764, 19.643], [3.604, 8.05, 23.725], [1.908, 5.782, 19.533], [5.269, 0.598, 19.528], [0.124, 7.936, 17.546], [3.635, 6.973, 19.723], [3.626, 4.463, 20.008], [5.354, 6.901, 23.305], [1.687, 4.316, 18.091], [7.076, 6.975, 19.721], [3.561, 9.671, 19.998], [7.1, 0.352, 23.666], [3.606, 5.605, 23.678], [0.169, 6.895, 19.327], [7.204, 9.703, 20.06], [0.333, 6.594, 16.004], [3.604, 9.485, 22.189], [7.104, 1.665, 19.547], [8.685, 7.071, 17.674], [7.104, 5.606, 23.683], [7.131, 1.624, 16.252], [8.854, 8.372, 21.915], [8.886, 4.393, 17.909], [8.885, 0.467, 19.572], [5.353, 3.121, 21.911], [0.111, 5.606, 23.686], [1.85, 1.647, 23.297], [1.624, 1.533, 17.738], [1.748, 0.451, 19.657], [2.455, 5.882, 15.866], [8.691, 9.702, 17.835], [0.105, 9.487, 22.191], [0.098, 0.352, 23.666], [8.856, 6.904, 23.311], [7.063, 2.766, 17.849], [7.102, 4.239, 22.208], [2.196, 6.991, 17.611], [3.601, 2.795, 23.726], [0.108, 8.05, 23.725], [1.768, 0.079, 16.415], [9.363, 4.634, 14.63], [0.831, 6.316, 12.129], [1.666, 9.394, 18.265], [10.443, 6.205, 14.006], [7.13, 8.482, 18.434], [4.35, 7.047, 13.504], [1.607, 4.866, 14.38], [6.702, 4.974, 16.058], [5.601, 4.389, 18.135], [5.39, 9.505, 18.2], [7.823, 9.563, 14.528], [2.715, 7.366, 14.313], [1.913, 4.278, 12.56], [8.509, 5.668, 16.118], [6.181, 7.46, 13.949], [3.763, 4.515, 16.679], [3.652, 3.184, 18.374], [9.281, 2.828, 13.848], [4.512, 6.081, 15.222], [5.17, 1.91, 17.971], [1.884, 1.192, 14.915]]}, "structure_after_r2SCAN": {"cell_angstrom": [10.5, 10.5, 29.0], "elements": "Si O O Si O O O O O O O O O O Si O O O O Si O Si O Si O O O Si O O Si O Si Si O O O O O Si O O Si Si Si Si Si O O O O O O Si Si O O O Si Si Si Si O O O O O O Si Si O O O O O Hf O O Hf Hf O O O Hf Hf O Hf O Hf O O Hf O O O O O O O O O O Hf Hf O Hf O Hf Hf Hf O O Hf O O O O O O O O Hf O O O O O O Hf O O Hf O Hf Hf O Hf O Hf Hf Hf O O O Nb O O O Sc Sc Nb O O O O O O Sc Sc O O Sc Sc O O O", "tags": "0110000011001011011111110101001001100110111010111110011011000011000001101222211212122212221112222212212111211111211122111211212112221111222121221111111111111111111111", "positions_angstrom": [[5.218, 5.362, 8.033], [2.237, 6.293, 9.907], [8.324, 3.826, 9.407], [4.324, 3.213, 6.144], [1.137, 1.319, 5.96], [6.629, 0.207, 6.162], [0.399, 10.289, 8.114], [4.559, 6.758, 7.474], [2.915, 3.873, 10.218], [2.807, 10.374, 12.863], [2.836, 3.386, 5.502], [2.194, 7.564, 6.69], [0.789, 8.36, 10.132], [7.838, 1.337, 8.28], [1.709, 3.125, 9.393], [9.837, 6.204, 9.954], [4.456, 1.588, 6.273], [8.848, 9.025, 9.622], [7.664, 7.99, 11.96], [4.918, 5.079, 16.476], [4.944, 5.499, 9.635], [4.716, 9.577, 9.39], [4.058, 10.409, 10.574], [6.791, 1.2, 11.993], [0.028, 6.51, 5.542], [7.689, 1.952, 13.058], [10.154, 7.907, 7.695], [0.772, 6.776, 10.557], [5.563, 3.87, 5.268], [4.366, 4.037, 7.567], [1.938, 1.138, 13.295], [4.326, 9.26, 6.322], [7.028, 4.199, 5.97], [9.576, 4.829, 9.135], [2.959, 9.205, 16.258], [3.38, 8.829, 8.686], [7.637, 2.713, 6.178], [6.091, 8.761, 9.851], [5.381, 0.655, 12.626], [1.472, 2.885, 6.239], [3.689, 5.602, 12.009], [7.522, -0.089, 11.366], [7.559, 8.99, 10.652], [0.607, 7.782, 6.372], [3.51, 5.398, 10.389], [0.201, 0.11, 6.493], [0.135, 1.921, 11.283], [8.408, 6.886, 14.259], [0.014, 3.342, 12.088], [8.704, 1.346, 17.82], [4.364, 8.529, 12.317], [1.792, 2.91, 7.83], [9.182, 0.542, 6.181], [7.436, 8.026, 13.63], [8.012, 2.223, 9.654], [9.522, 5.233, 7.591], [6.705, 2.142, 10.617], [1.404, 1.805, 10.263], [10.381, 8.952, 8.927], [7.81, 1.194, 6.678], [5.103, 0.162, 6.714], [3.623, 8.076, 7.261], [0.417, 4.047, 9.532], [9.327, 1.619, 10.409], [5.194, 0.178, 8.322], [0.514, 9.245, 5.658], [6.644, 5.122, 7.265], [0.252, 3.848, 5.766], [9.777, 5.136, 6.004], [4.209, 10.143, 12.149], [2.576, 2.524, 12.847], [8.309, 4.967, 5.282], [-0.07, 9.264, 15.932], [4.994, 7.895, 21.709], [4.995, 5.176, 21.524], [1.497, 6.43, 23.106], [1.496, 5.177, 21.524], [3.085, 1.264, 19.554], [8.425, 5.326, 19.349], [4.992, 1.175, 23.098], [6.832, 4.021, 19.87], [3.242, -0.118, 23.462], [9.671, 1.396, 15.306], [6.743, 9.013, 21.995], [-0.256, 3.768, 22.012], [1.491, 2.65, 21.716], [3.294, 8.091, 18.153], [6.74, 2.322, 23.532], [8.49, 1.175, 23.1], [8.493, 2.653, 21.719], [4.87, 6.475, 17.474], [-0.292, 2.7, 18.279], [0.423, 0.947, 12.577], [6.743, 7.577, 23.528], [1.487, -0.074, 21.511], [8.498, 5.181, 21.53], [8.49, -0.072, 21.511], [1.496, 7.897, 21.708], [-0.371, 4.026, 19.862], [-0.259, 2.322, 23.533], [4.992, -0.076, 21.51], [-0.198, 1.355, 19.747], [3.243, 3.765, 22.004], [8.332, 0.135, 15.923], [10.142, 9.296, 19.894], [5.055, 5.356, 19.456], [3.245, 7.578, 23.527], [1.559, 5.383, 19.346], [4.905, 0.212, 19.355], [-0.293, 7.681, 17.445], [3.306, 6.566, 19.576], [3.29, 4.037, 19.79], [4.994, 6.429, 23.107], [1.338, 3.898, 17.952], [6.719, 6.529, 19.541], [3.211, 9.266, 19.83], [6.74, -0.12, 23.467], [3.247, 5.134, 23.479], [-0.195, 6.473, 19.133], [6.887, 9.229, 19.864], [0.055, 6.446, 15.832], [3.244, 9.013, 21.991], [6.738, 1.211, 19.414], [8.33, 6.673, 17.52], [6.744, 5.134, 23.485], [6.856, 1.385, 16.119], [8.494, 7.9, 21.717], [8.546, 3.983, 17.697], [8.535, 0.005, 19.418], [4.994, 2.649, 21.713], [-0.248, 5.134, 23.488], [1.49, 1.175, 23.099], [1.298, 1.182, 17.595], [1.401, 0.076, 19.484], [2.192, 5.768, 15.697], [8.416, 9.256, 17.635], [-0.255, 9.015, 21.993], [-0.261, -0.12, 23.468], [8.496, 6.432, 23.113], [6.712, 2.418, 17.792], [6.743, 3.767, 22.01], [1.86, 6.636, 17.521], [3.241, 2.323, 23.528], [-0.252, 7.578, 23.526], [1.473, -0.246, 16.245], [9.154, 4.395, 14.484], [0.77, 6.271, 12.084], [1.329, 9.058, 18.08], [10.15, 6.011, 13.872], [6.766, 8.043, 18.231], [4.156, 6.996, 13.442], [1.332, 4.721, 14.273], [6.366, 4.745, 15.816], [5.285, 4.058, 17.884], [5.051, 9.135, 18.033], [7.72, 9.42, 14.395], [2.518, 7.318, 14.209], [1.855, 4.255, 12.489], [8.18, 5.328, 15.943], [5.939, 7.462, 13.982], [3.4, 4.303, 16.492], [3.259, 2.797, 18.143], [9.35, 2.573, 13.819], [4.243, 5.857, 15.034], [4.83, 1.56, 17.82], [1.808, 1.03, 14.883]]}, "run_times": ["melt and quench of 2 cells with the learned potential PET-MAD, 64 runs (166 atoms): 2,977 to 4,756 s each on 4 vCPUs (AMD EPYC, Intel Xeon).", "r²SCAN relaxation, 128 runs (166 atoms): 106 to 1,069 s each on 16 vCPUs (AMD EPYC, Intel Xeon).", "HSE06 single point, 4 runs (166 atoms): 467 to 502 s each on 16 vCPUs (AMD EPYC)."]}